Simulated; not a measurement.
{"formula": "MgFeCo", "space_group": "Imma", "property": "magnetic ground state among collinear orders", "method": {"name": "r²SCAN", "program": "dft", "known_error": "On metals of V to Ni other than oxides and halides in our tests, it told rightly whether a magnet has a net moment or is an antiferromagnet in 82 of 96, made strong magnets' net moments 14% too large on average, and gave moments to 13 of 22 that have no magnetic order. Its competing phases and elements may have used any of our builds. Put on one zero, their energies agreed within 0.13 meV per atom in nine of ten, but about one magnetic run in fifty ended in another state."}, "notes": ["The moments are spins alone, and a site's is that within a sphere whose radius is about 0.4 of its atom's shortest bond.", "Moments that are too large can reverse the polarisation's sign, as they do in iron.", "r²SCAN puts the magnetic metals Cr, Fe and Co too low in energy beside many of their compounds, so one that has been made can seem unstable, most of all where that element is among its competing phases.", "In our tests r²SCAN made most magnetic metals' net moments too large, a few by over half. A weak moment can be several times too large, and even a large one may not be real."], "caution": "Some of these results are doubtful; see the notes after them.", "structure": {"cell": {"a": 4.975, "b": 4.897, "c": 6.846}, "sites": [["Mg", "4e", 0, 0.25, 0.6289], ["Fe", "4c", 0.25, 0.25, 0.25], ["Co", "4a", 0, 0, 0]], "relaxed_in": "r²SCAN", "starting_structure": "a calculated one from the Alexandria database"}, "values": {"magnetic_order": "ferromagnetic", "kind_of_order_is_decided_in_this_method": true, "net_moment_μB_per_formula_unit": 4.17, "magnetisation_T": 1.17, "site_moments_μB": {"Mg": -0.13, "Fe": 2.82, "Co": 1.83}, "spin_polarisation_at_fermi_level_percent": -45, "list_of_orders": [{"order": "parallel spins", "energy_meV_per_magnetic_atom": 0}, {"order": "spins opposed in 1/4 of the Co–Fe pairs at 2.44 Å, half of the Co–Co pairs at 2.45 Å and none of the Fe–Fe pairs at 2.48 Å", "energy_meV_per_magnetic_atom": 142}, {"order": "spins opposed in 1/4 of the Co–Fe pairs at 2.44 Å, half of the Co–Co pairs at 2.45 Å and half of the Fe–Fe pairs at 2.48 Å", "energy_meV_per_magnetic_atom": 149}]}, "ground_state": {"method": "r²SCAN", "program": "dft", "energy_above_hull_meV_per_atom": 192}, "notes_on_the_results": {"notes": ["By their coarse meshes of k-points, the list's energies can be several meV off.", "The polarisation is averaged over about 0.1 eV, and is negative since it favours the minority spin.", "This is the lowest state found from 13 collinear starts. The list's distances and energies, per Fe or Co atom, are from rougher runs with fewer k-points, on the structure relaxed from parallel spins. With the two compared states relaxed and with the full k-points, the best other state lies 124 meV per Fe or Co atom higher. The list leaves out further states, from +168 up."]}}